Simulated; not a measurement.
{"formula": "AlCr5S8", "space_group": "F-43m", "property": "magnetic ground state among collinear orders", "method": {"name": "r²SCAN", "program": "dft", "known_error": "On insulators without a U in our tests, it told rightly whether a magnet has a net moment or is an antiferromagnet in 124 of 135, missed measured ordered moments by 0.4 μB on average, and gave an order to 9 of 22 that really have none. Its competing phases and elements may have used one too. Put on one zero, their energies agreed within 0.13 meV per atom in nine of ten, but about one magnetic run in fifty ended in another state."}, "notes": ["The moments are spins alone, and a site's is that within a sphere whose radius is about 0.4 of its atom's shortest bond.", "A label such as Cr1 counts that element's sites, in the structure's order."], "caution": "Some of these results are doubtful; see the notes after them.", "structure": {"cell": {"a": 10.056}, "sites": [["Al", "4a", 0, 0, 0], ["Cr", "4c", 0.25, 0.25, 0.25], ["Cr", "16e", 0.6222, 0.6222, 0.6222], ["S", "16e", 0.3853, 0.3853, 0.3853], ["S", "16e", 0.8683, 0.8683, 0.8683]], "relaxed_in": "r²SCAN", "starting_structure": "a calculated one from the Open Quantum Materials Database"}, "values": {"magnetic_order": "ferromagnetic", "kind_of_order_is_decided_in_this_method": true, "net_moment_μB_per_formula_unit": 17.0, "magnetisation_T": 0.78, "site_moments_μB": {"Cr1": 3.4, "Cr2": 2.94, "S1": -0.11, "S2": -0.03}, "list_of_orders": [{"order": "parallel spins", "energy_meV_per_magnetic_atom": 0}, {"order": "spins opposed in none of the Cr2–Cr2 pairs at 3.47 Å and half at 3.64 Å", "energy_meV_per_magnetic_atom": 25}, {"order": "spins opposed in none of the Cr2–Cr2 pairs at 3.47 Å and 2/3 at 3.64 Å", "energy_meV_per_magnetic_atom": 54}, {"order": "spins opposed in 2/3 of the Cr2–Cr2 pairs at 3.47 Å and none at 3.64 Å", "energy_meV_per_magnetic_atom": 59}]}, "ground_state": {"method": "r²SCAN", "program": "dft", "energy_above_hull_meV_per_atom": 0}, "notes_on_the_results": {"notes": ["By their coarse meshes of k-points, the list's energies can be several meV off.", "This is the lowest state found from nine collinear starts. The list's distances and energies, per Cr, are from rougher runs with fewer k-points, on the structure relaxed from parallel spins. With the two compared states relaxed and with the full k-points, the best other state lies 21 meV per Cr higher. The list leaves out further states, from +60 up.", "Without a U, the gap in r²SCAN of a compound with moments on an open d shell can be several times too narrow."]}}